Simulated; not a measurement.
{"formula": "Ca2PdZn7", "space_group": "P-4m2", "property": "Bader charges", "method": {"name": "r²SCAN, with Bader's analysis of the density", "program": "our DFT code", "known_error": "In our tests on over 100 crystals, our DFT code's and VASP's mean charges of an element differed by 0.01 e in the median, and by about 0.3 e at most, in perchlorates, where our DFT code's match a calculation with all the electrons."}, "notes": ["Sites are numbered by element in the order of the structure's list, and are given only where an element's atoms differ by 0.05 e or more.", "A Bader charge is not an oxidation state: in a salt it's usually smaller, and in an alloy it also counts how the atoms share the space.", "Our own script averages the atoms' charges, and gives any maximum of the density on a bond between two like atoms of a non-metal or metalloid to those atoms.", "Electrons between the atoms, as in an electride, count as an atom's unless the density has a maximum there."], "structure": {"cell": {"a": 4.135, "c": 10.785}, "sites": [["Ca", "2g", 0, 0.5, 0.2521], ["Pd", "1a", 0, 0, 0], ["Zn", "1b", 0.5, 0.5, 0], ["Zn", "1c", 0.5, 0.5, 0.5], ["Zn", "1d", 0, 0, 0.5], ["Zn", "2g", 0, 0.5, 0.6352], ["Zn", "2g", 0, 0.5, 0.8646]], "relaxed_in": "r²SCAN", "starting_structure": "a calculated one from the Alexandria database"}, "values": {"mean_charges_e": {"Ca": 1.41, "Pd": -0.81, "Zn": -0.29}, "charges_of_unlike_sites_e": {"Zn1": -0.07, "Zn2": -0.22, "Zn3": -0.23, "Zn4": -0.49, "Zn5": -0.25}, "mean_basin_volumes_Å3": {"Ca": 14.4, "Pd": 23.0, "Zn": 18.9}}, "ground_state": {"method": "r²SCAN", "program": "our DFT code", "energy_above_hull_meV_per_atom": 48, "magnetic_order": "none"}, "run_times": {"this_property": ["Our DFT code, r²SCAN single point with Bader charges (10 atoms, 486 k-points): 44 s on 4 vCPUs (AMD EPYC)."]}}